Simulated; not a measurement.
{"formula": "In4GaBi", "space_group": "P4/mmm", "property": "electric field gradients and quadrupole couplings", "method": {"name": "r²SCAN", "program": "dft", "known_error": "In our tests on 74 crystals, 83 quadrupole couplings of various elements lay typically 10% from the measured ones, and within 25% four times in five, though small ones can be far off."}, "notes": ["Spin–orbit coupling is left out, which can move the gradients at and beside In and Bi. In our tests it moved some heavy elements' by next to nothing, and Bi's in Bi₂Se₃ by over half."], "caution": "Some of these results are doubtful; see the notes after them.", "values": {"sites": null}, "structure": {"cell": {"a": 3.929, "c": 10.166}, "sites": [["In", "2g", 0, 0, 0.3186], ["In", "2h", 0.5, 0.5, 0.152], ["Ga", "1a", 0, 0, 0], ["Bi", "1d", 0.5, 0.5, 0.5]], "relaxed_in": "r²SCAN", "starting_structure": "a calculated one from the Alexandria database"}, "ground_state": {"method": "r²SCAN", "program": "dft", "energy_above_hull_meV_per_atom": 113, "magnetic_order": "none"}, "notes_on_the_results": {"notes": ["The gradients are for atoms at rest. Vzz is the tensor's principal value of largest size, in 10²¹ V/m², and η its asymmetry. C_Q is the size of eQVzz/h, for ²⁰⁹Bi, which has spin 9/2 and Q = −422 mb (arXiv:2503.19488). A site's number counts its element's sites in the structure's order. None is given as a value, since a gradient at Bi didn't settle.", "The gradient at Bi didn't settle, since its Vzz of about +5.43 changes by 1.98 on a coarser mesh of k-points.", "Vzz at other sites: In1 −0.64, In2 −0.98, Ga +0.55. Vzz at In is unsure, since it changes much with the k-points.", "At another element's site that isn't called unsure, a coarser mesh of k-points may change the gradient by up to a quarter, or by 0.04 × 10²¹ V/m² where it is small."]}, "run_times": {"this_property": ["r²SCAN single point with electric field gradients (6 atoms, 2,560 k-points, 800 eV cutoff): 31 s on 16 vCPUs (AMD EPYC).", "r²SCAN single point with electric field gradients (6 atoms, 1,152 k-points, 800 eV cutoff): 48 s on 4 vCPUs (AMD EPYC).", "Together these used 11 vCPU-minutes."]}}